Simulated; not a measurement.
{"formula": "Tl2SnAs2O6", "space_group": "P-3m1", "property": "refractive index and optical absorption", "method": {"name": "r²SCAN+rVV10 by independent particles, moved to HSE06's gap, without excitons, local fields, phonons or spin–orbit coupling", "program": "dft", "known_error": "In our tests on 54 crystals with direct gaps over 1.2 eV, it missed the refractive index measured below the gap by 3% on average, while Abbe numbers were about a quarter too high, and absorption near the edge was often only half the measured."}, "notes": ["Local fields would lower the index and the absorption most for light polarised perpendicular to its layers. In our tests on four layered semiconductors, that index less the one within the layers was 0.2 to 0.6 too high, so a large birefringence may be half the real one, and a small one many times too small or of the wrong sign. If p, d or f levels of Tl form a band edge, spin–orbit coupling mixes them, which can shrink the spread between polarisations.", "The onsets share the error of HSE06's gap. In our tests on 150 semiconductors to which it gave 1 to 4 eV, HSE06 missed the measured gap by 0.3 eV on average, and was up to about 1 eV too narrow in ionic ones.", "The remaining notes are on the crystal's structure and ground state.", "The gap in r²SCAN+rVV10 is typically 20 to 30% too narrow, by our tests.", "With spin–orbit coupling a gap in r²SCAN+rVV10 is usually too narrow, so it needn't be nearer the real one than the gap without."], "caution": "Some of these results are doubtful; see the notes after them.", "structure": {"cell": {"a": 5.566, "c": 6.802}, "sites": [["Tl", "2d", "1/3", "2/3", 0.3806], ["Sn", "1a", 0, 0, 0], ["As", "2d", "1/3", "2/3", 0.9332], ["O", "6i", 0.171, 0.829, 0.8125]], "relaxed_in": "r²SCAN+rVV10", "starting_structure": "a calculated one, made by putting other elements into a structure from the Materials Project or the Crystallography Open Database and relaxing it with the learned potential PET-OMat"}, "values": {"refractive_index_at_long_wavelengths": 2.13, "electronic_permittivity": 4.54, "refractive_index_at_589_nm": 2.21, "refractive_index_at_589_nm_by_polarisation": {"across c": 2.16, "along c": 2.31}, "birefringence_at_long_wavelengths": 0.106, "birefringence_at_589_nm": 0.149, "abbe_number": 19, "onset_of_direct_absorption_at_1_per_μm_eV": 3.44, "onset_above_band_gap_eV": 0.05, "onset_of_direct_absorption_at_10_per_μm_eV": 4.07, "direct_absorption_at_589_nm_per_μm": 0, "efficiency_of_an_ideal_solar_cell_0.5_μm_thick_by_direct_absorption_percent": 1.5}, "ground_state": {"method": "r²SCAN+rVV10", "program": "dft", "energy_above_hull_meV_per_atom": 17, "magnetic_order": "none"}, "notes_on_the_results": {"notes": ["Every transition is moved up by 0.69 eV, which makes the least direct gap 3.44 eV, as in HSE06. The band gap in HSE06 is 3.39 eV, and without phonons nothing is absorbed between the two.", "The transition across r²SCAN+rVV10's least direct gap, at M, is allowed: its Kane energy 2|p|²/m is 1.04 eV, as a mean over polarisations (0.01 across c and 3.1 along c).", "Some polarisation reaches 1 per μm at 3.44 eV, and at 3.96 eV all of them do, a spread of 0.52 eV. By axis, it is first reached at 3.96 eV across c and 3.44 eV along c.", "Up to 10 eV, the mean ε₂, smoothed by 0.1 eV, has peaks of 5.6 at 5.3 eV, 8.3 at 6.4 eV and 5.0 at 8.9 eV.", "Spin–orbit coupling, which is left out, narrows the least direct gap by 0.14 eV, and may move the onsets by as much."]}, "run_times": {"this_property": ["HSE06 single point with band energies (11 atoms, 4×4×4 k-mesh, bands at 3 k-points): 22 s on 16 vCPUs (AMD EPYC).", "r²SCAN+rVV10 single point with independent-particle optics (11 atoms, 100 k-points, 91 bands, k·p interpolation between the k-points): 18 s on 4 vCPUs (AMD EPYC).", "r²SCAN+rVV10 single point with independent-particle optics (11 atoms, 100 k-points, 1 k-point for the optics, 19 empty bands): 15 s on 4 vCPUs (AMD EPYC).", "Together these used 8.1 vCPU-minutes."]}}